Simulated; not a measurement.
{"title": "HF breaking the Si–O back bond of (*O)₃SiF, with a second HF as the proton's relay, on amorphous SiO₂ with 1.4 free OH per nm², at site 2", "sort": "cleavage of a back bond", "process": "chemical etching, by neutral molecules or atoms in a vacuum, with no ions, light or solvent", "equation": "(*O)₃SiF + HF(g) + HF(g) → (*O)₂SiF₂ + *OH + HF(g)", "notation": "A star marks an atom that is bound to the rest of the solid, a dot a dangling bond, and (g) one molecule or atom in the gas.", "surface": "amorphous SiO₂ with 1.4 free OH per nm². On the reacting Si atom, F took the place of OH. The values are those of this slab's site 2 alone, and a glass's other sites can differ widely, even with the same formula.", "molecules": ["HF, hydrogen fluoride"], "series": [{"series": "A molecule breaks one of a surface atom's bonds (the etchant: HF; the surface: amorphous SiO₂ with 1.4 free OH per nm²; the site: 2; the bond: to *O (a back bond); the atom's end groups: F; the atom's bonds to the solid: 3)", "what_changes": "the proton's relay", "here": "HF"}, {"series": "A molecule breaks one of a surface atom's bonds (the etchant: HF; the proton's relay: HF; the surface: amorphous SiO₂ with 1.4 free OH per nm²; the site: 2; the bond: to *O (a back bond); the atom's bonds to the solid: 3)", "what_changes": "the atom's end groups", "here": "F"}, {"series": "A molecule breaks one of a surface atom's bonds (the etchant: HF; the proton's relay: HF; the atom's end groups: F; the atom's bonds to the solid: 3; the kind of bond: one to the solid)", "what_changes": "the surface and its site, and where an atom has unlike bonds the one that breaks", "here": "amorphous SiO₂ with 1.4 free OH per nm²; site 2; (*O)₃SiF; bond to *O (a back bond)"}, {"series": "A molecule breaks one of a surface atom's bonds (the etchant: HF; the proton's relay: HF; the surface: amorphous SiO₂ with 1.4 free OH per nm²; the site: 2; the atom's end groups at first: F; the kind of bond: one to the solid; the earlier steps' gas: HF)", "what_changes": "the number of earlier steps on that atom", "here": "0, (*O)₃SiF, bond to *O (a back bond)"}], "method": {"slab": "The slab was cut from a glass that the learned potential PET-MAD-S 1.6 quenched from the melt, and that r²SCAN+rVV10 relaxed to zero stress. Its lower part is held, and the cut bonds there are capped with H or OH. That potential chose which silanols to condense, and annealed the top, and r²SCAN+rVV10 then chose among several forms. For this record DFT relaxed all but the 34 held atoms of the slab's 94 (Si₂₉H₇O₅₇F), in a periodic cell of 12.05 by 12.04 Å at 91° (1.45 nm²) that is 27.5 Å high. The cell's sides and the held atoms' places were set beforehand, with our DFT code, another plane-wave PAW code.", "dft": "Plane-wave PAW DFT in VASP 6.6.1, with a cutoff of 500 eV, the Γ point alone, Gaussian smearing of 0.01 eV and a dipole correction. Each gas is one molecule in a box, at the same cutoff. The PAW datasets are VASP's F_GW_new, H_GW, O_GW_new and Si, whose projectors are applied in real space on slabs. Structures were converged on r²SCAN+rVV10's own forces, to 0.03 eV/Å unless a doubt says otherwise, by our optimiser, in which a learned potential only chooses the next point. Each energy is then a single point from a fresh start, with its total moment held at a whole number. Where a closed shell on a slab had orbitals that polarise easily, or a narrow gap, a start with opposed moments was tried too, and a triplet if that won, if the gap was narrow or, in r²SCAN+rVV10, if one atom had filled and empty levels close together. A molecule with a small gap was tried at other total moments. Other methods began from r²SCAN+rVV10's moments, and on a slab kept an open shell's total. The lowest state is given, and that search can miss a lower one. The values in HSE06-D3(BJ), rev-vdW-DF2 and RPBE are such single points on r²SCAN+rVV10's structures, and not those methods' own minima or saddles. RPBE has no dispersion term, so can put a state that dispersion binds, as it does a large adsorbed molecule, far too high. Short launches in RPBE start each run, seed its spins, and print the charges of r²SCAN+rVV10's orbitals, which they then hold still. Their energies and forces, of which VASP can warn, aren't used. HSE06's exact exchange is on VASP's coarser grid (PRECFOCK = Fast), which by an estimate puts about 1% of such cases off by 0.02 to 0.05 eV, or over 10% of a small value.", "search": "Paths were searched with the potential PET-MAD (PET-MAD-S 1.6, learned from r²SCAN without spin), with D3(BJ) added. From 3 choices of reacting atoms it relaxed 179 poses with the bonds half made, tried to climb from 26 of them to saddles, and drove the bonds from 16 other starts, and found 40 paths, repeats included. 5 of the lowest paths were then tried in DFT. The record gives one that runs downhill from the gas if there is one, and otherwise the lowest, preferring those without side reactions. Each saddle has a negative curvature in DFT, and was followed down on both sides. A lower path, or another reaction altogether, may exist. Any barrier between the gas and the path's start wasn't searched for in DFT. Beside those counts, a second search from 40 new starts, with another learned potential, offered DFT two further paths. The path that is given came from it. The lowest product was also sought by a second search, from new starts. Adsorbed forms were then sought again, by 236 relaxations on PET-MAD, this time also keeping those in which a proton passes to a base. DFT relaxed none of the new forms.", "clusters": "A value “on a cluster” is the slab's in HSE06-D3(BJ), plus the named method's less HSE06-D3(BJ)'s on H13F3O9Si5, which is cut from each structure around the reacting atoms, with H on its 11 cut bonds. A gas is its own cluster. Those runs are PySCF's, all-electron and scalar-relativistic (X2C), with density fitting and no counterpoise correction. The functionals are in x2c-TZVPPall with added diffuse functions, and the VV10 and rVV10 terms are evaluated on densities that were converged without them. Whatever the cluster leaves out, such as most of a molecule's binding by dispersion, stays the hybrid's. As a test of the cut, the change from r²SCAN+rVV10 to HSE06-D3(BJ) in the barrier differs by 0.07 eV between cluster and slab, or 6% of that value. In six steps of deposition, ωB97M-V's values on a cluster lay a mean 0.07 eV (6%) from its values on the whole slab in our DFT code, mostly binding more, and 0.19 eV (25%) for one adsorption.", "zero_point_terms": "They are harmonic, from the vibrations of 10 atoms at and around the reacting bonds, with all the others held. DFT's are from central differences of 0.03 Å, which soften the turning of an X–H, so that a free H₂'s or HF's reads up to about 200i cm⁻¹. "}, "known_errors": ["Where 17 saddles from the same search were set against experiments, mostly for small molecules on silicon and metals, r²SCAN+rVV10's energy from the gas was off by 0.38 eV on average (70% of their mean size), and too low in 16. Against seven measured activation energies of eliminations from silanes, halodisilanes and germanes in the gas, r²SCAN+rVV10 with zero-point terms was off by 0.18 eV on average (8%), and missed our mark on the changes between like reactions (0.28 eV off, or about 100% of their mean size). On those molecules ωB97M-V (7%) and CCSD(T) (5%) met our marks. The highest step of one atom's removal didn't predict the measured activation energies of eight whole etches of Si and SiO₂, and missed our mark. Three of those, all by halogens or their atoms, had a stage for which no path to a stable product was found, and the other five were off by 0.8 eV on average (about 80%). These checks, and any counts of repeated searches, are from calculations in our DFT code, another code. The quickest 26 of 28 steps that were searched afresh in both codes had the same sort of outcome, though in one a search found only a part of the path. Their r²SCAN+rVV10 barriers and other energies differed by a mean 0.018 eV (under 2%), and by at most 0.05 eV but for two reaction energies (0.13 and 0.28 eV), whose searches probably found different products. The other 2 weren't compared.", "In a random 44 steps with a whole barrier, a harder search from another seed moved that by a mean 0.04 eV (3%), and lowered no highest saddle by over 0.05 eV, but in two it found only a barrier 0.3 or 0.5 eV (5 or 48%) higher. Of eight with a partial or stray path, it lowered one by 1.05 eV (75% of those barriers' mean). Of 11 with no barrier, it gave a saddle in one. ", "Energies are electronic ones, extrapolated to no smearing, with no zero-point, thermal or entropy terms and no spin–orbit coupling. They hold for this slab and coverage, and the slab's size wasn't varied for this case.", "A lower adsorbed form may still lie nearby. "], "doubts": ["This is one patch of 1.5 nm² of one glass, whose sites differ from each other and from other patches'. It has strained small rings, and hollows about 5 Å deep. Its two silanols are a vicinal pair, with no hydrogen bond. One top Si is strongly flattened, and may be unusually reactive.", "Some of these results are doubtful; see the notes after them."], "reacting_bonds": {"mechanism_searched": "The reacting Si atom gains F, and the O atom from which it parts gains H. The proton goes by way of a second HF, which takes it and gives up one of its own.", "site_and_mechanism": "by a relay", "bonds_to_form": ["Si72–F95", "F97–H96", "O91–H98"], "bonds_to_break": ["F95–H96", "F97–H98", "Si72–O91"]}, "outcome": "One saddle was found on the path.", "values": [{"quantity": "barrier", "definition": "The energy of the saddle less that of the adsorbed complex. The path itself starts 0.14 eV above the latter, and no barrier between those two was calculated.", "eV": {"r²SCAN+rVV10": 1.13, "HSE06-D3(BJ)": 1.11, "rev-vdW-DF2": 1.0, "RPBE": 0.92, "ωB97M-V on a cluster": 1.23}, "agreement": "The slab's 3 methods with dispersion span 0.13 eV, or 12% of r²SCAN+rVV10's value.", "zero_point_term_to_add_eV": {"r²SCAN+rVV10": -0.09}}, {"quantity": "saddle's energy from the gas", "definition": "The energy of the saddle less that of the reactants apart. It's negative where the saddle lies below the gas's level.", "eV": {"r²SCAN+rVV10": 0.15, "HSE06-D3(BJ)": 0.41, "rev-vdW-DF2": 0.23, "RPBE": 1.01, "ωB97M-V on a cluster": 0.45}, "agreement": "The slab's 3 methods with dispersion agree on the sign, and span 0.26 eV, or 173% of r²SCAN+rVV10's value. RPBE, without dispersion, has the same sign as r²SCAN+rVV10.", "zero_point_term_to_add_eV": {"r²SCAN+rVV10": 0.08}}, {"quantity": "reverse barrier", "definition": "The energy of the saddle less that of the path's end.", "eV": {"r²SCAN+rVV10": 2.78, "HSE06-D3(BJ)": 2.85, "rev-vdW-DF2": 2.46, "RPBE": 2.75, "ωB97M-V on a cluster": 2.94}, "agreement": "The slab's 3 methods with dispersion span 0.39 eV, or 14% of r²SCAN+rVV10's value.", "zero_point_term_to_add_eV": {"r²SCAN+rVV10": -0.13}}, {"quantity": "largest rise", "definition": "Each method's own largest rise from one state to a later one, between the reactants and the products, among the states that it calculated. In r²SCAN+rVV10 it's from the adsorbed complex to the saddle.", "eV": {"r²SCAN+rVV10": 1.13, "HSE06-D3(BJ)": 1.11, "rev-vdW-DF2": 1.0, "RPBE": 1.01, "ωB97M-V on a cluster": 1.23}, "agreement": "The slab's 3 methods with dispersion span 0.13 eV, or 12% of r²SCAN+rVV10's value.", "zero_point_term_to_add_eV": {"r²SCAN+rVV10": -0.09}}, {"quantity": "adsorption energy", "definition": "The energy of the adsorbed complex less that of the reactants apart. It's negative where the gas binds, before it reacts. Only places near the reacting sites were searched.", "eV": {"r²SCAN+rVV10": -0.98, "HSE06-D3(BJ)": -0.7, "rev-vdW-DF2": -0.78, "RPBE": 0.09, "ωB97M-V on a cluster": -0.78}, "agreement": "The slab's 3 methods with dispersion agree on the sign, and span 0.28 eV, or 29% of r²SCAN+rVV10's value. RPBE, without dispersion, has the opposite sign to r²SCAN+rVV10.", "zero_point_term_to_add_eV": {"r²SCAN+rVV10": 0.17}}, {"quantity": "reaction energy", "definition": "The energy of the products apart less that of the reactants apart. It's negative where the step releases energy. The surface after was relaxed from this path's end, and may not be in its lowest form.", "eV": {"r²SCAN+rVV10": -2.12, "HSE06-D3(BJ)": -2.0, "rev-vdW-DF2": -1.78, "RPBE": -1.49, "ωB97M-V on a cluster": -2.03}, "agreement": "The slab's 3 methods with dispersion agree on the sign, and span 0.34 eV, or 16% of r²SCAN+rVV10's value. RPBE, without dispersion, has the same sign as r²SCAN+rVV10.", "zero_point_term_to_add_eV": {"r²SCAN+rVV10": 0.12}}, {"quantity": "reaction energy to the lowest product found", "definition": "The same equation's energy, to the lowest product of a separate search over sites and conformers, which a learned potential proposed and DFT relaxed. No path to that product was calculated. This case's series take this value. Its route or site: by a relay. In it Si72 is bonded to F94, F95, O60 and O70; O91 is bonded to H98 and Si74; F95 is bonded to Si72; H98 is bonded to O91.", "eV": {"r²SCAN+rVV10": -2.17, "HSE06-D3(BJ)": -2.05, "rev-vdW-DF2": -1.83, "RPBE": -1.53}, "agreement": "The slab's 3 methods with dispersion agree on the sign, and span 0.34 eV, or 16% of r²SCAN+rVV10's value. RPBE, without dispersion, has the same sign as r²SCAN+rVV10."}, {"quantity": "reaction energy before anything leaves", "definition": "The energy of the path's end less that of the reactants apart.", "eV": {"r²SCAN+rVV10": -2.63, "HSE06-D3(BJ)": -2.44, "rev-vdW-DF2": -2.24, "RPBE": -1.74, "ωB97M-V on a cluster": -2.49}, "agreement": "The slab's 3 methods with dispersion agree on the sign, and span 0.39 eV, or 15% of r²SCAN+rVV10's value. RPBE, without dispersion, has the same sign as r²SCAN+rVV10.", "zero_point_term_to_add_eV": {"r²SCAN+rVV10": 0.2}}, {"quantity": "desorption energy of what leaves", "definition": "The energy of the products apart less that of the path's end. It includes the surface's relaxation afterwards, and no barrier to it was searched for.", "eV": {"r²SCAN+rVV10": 0.51, "HSE06-D3(BJ)": 0.44, "rev-vdW-DF2": 0.45, "RPBE": 0.25, "ωB97M-V on a cluster": 0.47}, "agreement": "The slab's 3 methods with dispersion agree on the sign, and span 0.07 eV, or 14% of r²SCAN+rVV10's value. RPBE, without dispersion, has the same sign as r²SCAN+rVV10.", "zero_point_term_to_add_eV": {"r²SCAN+rVV10": -0.09}}], "rate_constants": {"about": "log₁₀ of rates in s⁻¹ over one saddle at one site, by harmonic transition-state theory. Each takes its method's energies, and r²SCAN+rVV10's quantum vibrations of the atoms that the zero-point terms cover, with those under 50 cm⁻¹ raised to that. The spread is that of the methods with dispersion. It isn't the whole error, since tunnelling, other paths, anharmonic motion and the other atoms' entropy are left out. None is given where a barrier is too low for the theory, or from a molecule that the method binds by under 3kT. They haven't been checked against measurements, and aren't rates of growth or etching.", "tables": [{"of": "From the adsorbed complex over the saddle. The molecule can desorb instead, so this doesn't rank gases by how readily they react. ", "rates": [{"celsius": 25, "log10_per_second": {"r²SCAN+rVV10": -5.1, "HSE06-D3(BJ)": -4.7, "rev-vdW-DF2": -2.9, "RPBE": null, "ωB97M-V on a cluster": -6.7}, "spread_in_decades": 3.8}, {"celsius": 250, "log10_per_second": {"r²SCAN+rVV10": 2.4, "HSE06-D3(BJ)": 2.6, "rev-vdW-DF2": 3.6, "RPBE": null, "ωB97M-V on a cluster": 1.5}, "spread_in_decades": 2.1}, {"celsius": 600, "log10_per_second": {"r²SCAN+rVV10": 6.4, "HSE06-D3(BJ)": 6.5, "rev-vdW-DF2": 7.1, "RPBE": null, "ωB97M-V on a cluster": 5.8}, "spread_in_decades": 1.3}]}, {"of": "Backwards from the path's end over the saddle. The molecule can desorb instead, so this doesn't rank gases by how readily they react. ", "rates": [{"celsius": 25, "log10_per_second": {"r²SCAN+rVV10": -32.8, "HSE06-D3(BJ)": -33.9, "rev-vdW-DF2": -27.5, "RPBE": -32.3, "ωB97M-V on a cluster": -35.5}, "spread_in_decades": 8.0}, {"celsius": 250, "log10_per_second": {"r²SCAN+rVV10": -13.7, "HSE06-D3(BJ)": -14.3, "rev-vdW-DF2": -10.6, "RPBE": -13.4, "ωB97M-V on a cluster": -15.2}, "spread_in_decades": 4.6}, {"celsius": 600, "log10_per_second": {"r²SCAN+rVV10": -3.5, "HSE06-D3(BJ)": -3.9, "rev-vdW-DF2": -1.7, "RPBE": null, "ωB97M-V on a cluster": -4.5}, "spread_in_decades": 2.8}]}]}, "states": {"about": "All of these are r²SCAN+rVV10's, unless a key names another method. An atom's number is its place in the cell, and a bonded neighbour is any atom within about 1.3 times the sum of the covalent radii, which at a saddle can be a mere contact. Energies count from the surface before the step, with any arriving gas far away. An imaginary wavenumber is from DFT's curvature along a direction that the optimiser's model gave, so its size is roughly a lower limit. Stiff vibrations are the harmonic ones above 1300 cm⁻¹, of the atoms around the reacting bonds alone. A slab's gap and edges are those of the whole thin slab at its k-points, surface states and underside included, so they aren't the material's own. Where a molecule has no bound empty level, its LUMO is a state of its box. The dipole is the whole cell's, and is positive where its positive end is on top. Bader's charges are from VASP's smooth valence density, in basins that critic2 found, and in tests lay up to 0.23 e from those of our DFT code (about 6% of Si's, and 10% of H's). ", "in_order": [{"state": "the surface before the step", "is": "a minimum", "lengths_Å": {"Si72–O91": 1.65}, "bonded_neighbours_Å": {"Si72": "F94 1.58, O60 1.63, O70 1.63, O91 1.65", "O91": "Si74 1.65, Si72 1.65"}, "bader_charges_e": {"Si72": 3.26, "O91": -1.61}, "gap_eV": {"r²SCAN+rVV10": 5.83, "HSE06-D3(BJ)": 6.94}, "band_edges_from_the_vacuum_eV": {"r²SCAN+rVV10": {"highest_filled": -8.04, "lowest_empty": -2.22}, "HSE06-D3(BJ)": {"highest_filled": -8.98, "lowest_empty": -2.03}}, "dipole_e_Å": -0.43, "angles_deg": {"Si72–O91–Si74": 142}}, {"state": "the first arriving gas", "is": "a molecule of HF", "lengths_Å": {"F95–H96": 0.92}, "stiff_vibrations_per_cm": [4055], "bonded_neighbours_Å": {"F95": "H96 0.92", "H96": "F95 0.92"}, "bader_charges_e": {"F95": -0.77, "H96": 0.77}, "homo_lumo_gap_eV": {"r²SCAN+rVV10": 9.72, "HSE06-D3(BJ)": 10.73}}, {"state": "the second arriving gas", "is": "a molecule of HF", "lengths_Å": {"F97–H98": 0.92}, "stiff_vibrations_per_cm": [4055], "bonded_neighbours_Å": {"F97": "H98 0.92", "H98": "F97 0.92"}, "bader_charges_e": {"F97": -0.77, "H98": 0.77}, "homo_lumo_gap_eV": {"r²SCAN+rVV10": 9.72, "HSE06-D3(BJ)": 10.73}}, {"state": "the adsorbed complex", "is": "a minimum off the path, the lowest that was found with the gas whole, which may lie at another site", "energy_eV": -0.98, "lengths_Å": {"F97–H96": 2.63, "F95–H96": 0.95, "F97–H98": 0.96, "H98–O68": 1.6, "H96–O78": 1.64}, "stiff_vibrations_per_cm": [3181, 3340], "bonded_neighbours_Å": {"O68": "Si62 1.65, Si79 1.70", "O78": "Si74 1.67, Si71 1.71", "F95": "H96 0.95", "H96": "F95 0.95", "F97": "H98 0.96", "H98": "F97 0.96"}, "bader_charges_e": {"O68": -1.61, "O78": -1.59, "F95": -0.79, "H96": 0.76, "F97": -0.81, "H98": 0.76, "sum over the atoms from the gas": -0.08}, "gap_eV": {"r²SCAN+rVV10": 5.92, "HSE06-D3(BJ)": 7.04}, "dipole_e_Å": -0.68}, {"state": "the path's start", "is": "a minimum", "energy_eV": -0.84, "lengths_Å": {"Si72–F95": 4.6, "F97–H96": 1.58, "O91–H98": 1.62, "F95–H96": 0.95, "F97–H98": 0.96, "Si72–O91": 1.69}}, {"state": "the saddle", "is": "a saddle", "energy_eV": 0.15, "lengths_Å": {"Si72–F95": 1.95, "F97–H96": 1.17, "O91–H98": 1.18, "F95–H96": 1.12, "F97–H98": 1.17, "Si72–O91": 1.86}, "angles_deg": {"H96–F95–Si72": 112, "O91–Si72–F95": 79, "F95–H96–F97": 158, "H98–F97–H96": 82, "F97–H98–O91": 166, "Si72–O91–H98": 107}, "imaginary_wavenumber_per_cm": 608, "stiff_vibrations_per_cm": [1409, 1747, 2052], "bonded_neighbours_Å": {"Si72": "F94 1.58, F95 1.95, O70 1.64, O60 1.67, O91 1.86", "O91": "H98 1.18, Si74 1.68, Si72 1.86", "F95": "H96 1.12, Si72 1.95", "H96": "F95 1.12, F97 1.17", "F97": "H96 1.17, H98 1.17", "H98": "F97 1.17, O91 1.18"}, "bader_charges_e": {"Si72": 3.26, "O91": -1.54, "F95": -0.81, "H96": 0.74, "F97": -0.74, "H98": 0.7}, "gap_eV": {"r²SCAN+rVV10": 5.5, "HSE06-D3(BJ)": 6.63}, "dipole_e_Å": -0.44, "other_bonds_since_the_reactants": "O50–Si71 formed"}, {"state": "the path's end", "is": "a minimum", "energy_eV": -2.63, "lengths_Å": {"Si72–F95": 1.58, "F97–H96": 0.95, "O91–H98": 0.97, "F95–H96": 2.46, "F97–H98": 1.99, "Si72–O91": 3.48}, "stiff_vibrations_per_cm": [3507, 3703], "bonded_neighbours_Å": {"Si72": "F94 1.56, F95 1.58, O60 1.60, O70 1.62", "O91": "H98 0.97, Si74 1.60", "F95": "Si72 1.58", "H96": "F97 0.95", "F97": "H96 0.95", "H98": "O91 0.97"}, "bader_charges_e": {"Si72": 3.27, "O91": -1.48, "F95": -0.85, "H96": 0.77, "F97": -0.8, "H98": 0.7}, "gap_eV": {"r²SCAN+rVV10": 5.84, "HSE06-D3(BJ)": 6.96}, "dipole_e_Å": -0.56}, {"state": "the surface after the step", "is": "a minimum", "lengths_Å": {"Si72–F95": 1.58, "O91–H98": 0.96, "Si72–O91": 3.59}, "stiff_vibrations_per_cm": [3818], "bonded_neighbours_Å": {"Si72": "F95 1.58, F94 1.58, O60 1.60, O70 1.61", "O91": "H98 0.96, Si74 1.60", "F95": "Si72 1.58", "H98": "O91 0.96"}, "bader_charges_e": {"Si72": 3.27, "O91": -1.49, "F95": -0.84, "H98": 0.71}, "gap_eV": {"r²SCAN+rVV10": 5.84, "HSE06-D3(BJ)": 6.97}, "band_edges_from_the_vacuum_eV": {"r²SCAN+rVV10": {"highest_filled": -7.82, "lowest_empty": -1.98}, "HSE06-D3(BJ)": {"highest_filled": -8.77, "lowest_empty": -1.8}}, "dipole_e_Å": -0.45}, {"state": "the leaving gas", "is": "a molecule of HF", "lengths_Å": {"F97–H96": 0.92}, "stiff_vibrations_per_cm": [4049], "bonded_neighbours_Å": {"H96": "F97 0.92", "F97": "H96 0.92"}, "bader_charges_e": {"H96": 0.75, "F97": -0.75}, "homo_lumo_gap_eV": {"r²SCAN+rVV10": 9.72, "HSE06-D3(BJ)": 10.73}}]}, "structures": {"about": "Positions in Å of the reacting groups and the atoms that hold them, with the vacuum along +z. The minima and saddles are r²SCAN+rVV10's. The slab is periodic in its plane, so two bonded atoms may be printed a cell apart.", "the path's start": "O60 8.06 5.89 13.14; O70 9.80 6.14 15.13; Si72 8.30 5.69 14.73; Si74 7.52 2.62 14.73; O91 7.86 4.16 15.31; F94 7.32 6.63 15.52; F95 11.14 4.16 18.01; H96 10.19 4.09 17.96; F97 8.63 4.03 17.77; H98 8.34 4.08 16.86", "the saddle": "O60 7.92 5.86 13.19; O70 9.67 6.48 14.84; Si72 8.15 5.86 14.85; Si74 7.19 2.71 14.52; O91 7.31 4.24 15.20; F94 7.05 6.87 15.35; F95 8.60 5.60 16.73; H96 7.78 5.11 17.30; F97 6.83 4.44 17.47; H98 6.95 4.27 16.32", "the path's end": "O60 8.12 6.00 13.03; O70 9.82 6.88 14.94; Si72 8.64 5.85 14.53; Si74 7.30 2.22 14.98; O91 7.00 3.25 16.17; F94 7.45 6.06 15.53; F95 9.24 4.40 14.67; H96 10.22 4.63 16.91; F97 9.45 4.36 17.38; H98 7.76 3.61 16.64"}, "notes_on_the_results": {"doubts": ["By the saddle, O50–Si71 formed too. The equation doesn't show that, and the energies include it.", "Another proposed path, which might be lower, came to nothing in DFT. It reacted in another way first."]}, "run_times": ["search for the lowest product with the learned potential PET-MAD and D3(BJ), 2 runs (96 to 98 atoms): 364 to 661 s each on 16 vCPUs (AMD EPYC, Intel Xeon).", "search for the step's paths with the learned potential PET-MAD and D3(BJ) (98 atoms): 3,980 s on 16 vCPUs (AMD EPYC).", "starts for a second search with the learned potential PET-MAD and D3(BJ) (98 atoms): 588 s on 8 vCPUs (AMD EPYC).", "searches for saddles and their ends with a learned potential, and not DFT (98 atoms): 165 s on one shared H100.", "single points on a second search's paths with the learned potential PET-MAD and D3(BJ) (98 atoms): 169 s on 4 vCPUs (AMD EPYC).", "first guesses at the step's saddles with the learned potential PET-MAD and D3(BJ) (96 atoms): 296 s on 16 vCPUs (Intel Xeon).", "relaxations with a learned potential, and not DFT (96 atoms): 69 s on one shared H100.", "checks of the proposed structures with the learned potential PET-MAD and D3(BJ) (96 atoms): 22 s on 8 vCPUs (Intel Xeon).", "search for adsorbed complexes with the learned potential PET-MAD and D3(BJ), 2 runs (98 atoms): 601 to 1,039 s each on 16 vCPUs (AMD EPYC).", "single points of a molecule or a capped cluster in HSE06-D3(BJ), ωB97M-V, r²SCAN+rVV10, in a triple-zeta basis, in PySCF, 5 runs (26 to 30 atoms): 334 to 421 s each on 16 vCPUs (AMD EPYC, Intel Xeon).", "single points of a molecule or a capped cluster in HSE06-D3(BJ), ωB97M-V, r²SCAN+rVV10, in a triple-zeta basis, in PySCF, 2 runs (2 atoms): 9 to 10 s each on 8 vCPUs (AMD EPYC, Intel Xeon)."]}